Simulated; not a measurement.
{"formula": "K2BaPb4", "space_group": "C2/c", "property": "Bader charges", "method": {"name": "r²SCAN, with Bader's analysis of the density", "program": "our DFT code", "known_error": "In our tests on over 100 crystals, our DFT code's and VASP's mean charges of an element differed by 0.01 e in the median, and by about 0.3 e at most, in perchlorates, where our DFT code's match a calculation with all the electrons."}, "notes": ["A Bader charge is not an oxidation state: in a salt it's usually smaller, and in an alloy it also counts how the atoms share the space.", "Our own script averages the atoms' charges, and gives any maximum of the density on a bond between two like atoms of a non-metal or metalloid to those atoms.", "Electrons between the atoms, as in an electride, count as an atom's unless the density has a maximum there.", "The values leave out spin–orbit coupling."], "caution": "The crystal's structure or ground state is in some doubt; see the notes after the results.", "structure": {"cell": {"a": 21.093, "b": 7.249, "c": 7.02, "beta": 95.08}, "sites": [["K", "8f", 0.1989, 0.0761, 0.1834], ["Ba", "4e", 0, 0.2754, 0.25], ["Pb", "8f", 0.0734, 0.222, 0.7779], ["Pb", "8f", 0.1479, 0.4765, 0.5217]], "relaxed_in": "r²SCAN", "starting_structure": "a calculated one from the Alexandria database"}, "values": {"mean_charges_e": {"K": 0.72, "Ba": 1.28, "Pb": -0.68}, "mean_basin_volumes_Å3": {"K": 24.8, "Ba": 32.3, "Pb": 46.3}}, "ground_state": {"method": "r²SCAN", "program": "our DFT code", "energy_above_hull_meV_per_atom": 17, "magnetic_order": "none"}, "notes_on_the_results": {"notes": ["The remaining notes are on the crystal's structure and ground state.", "The ground state's bands, in r²SCAN, touch or overlap only slightly, and that functional can close a real gap."]}, "run_times": {"this_property": ["Our DFT code, r²SCAN single point with Bader charges (14 atoms, 75 k-points): 17 s on 16 vCPUs (Intel Xeon)."]}}